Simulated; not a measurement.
{"material": "amorphous SiO₂/largely crystalline HfO₂ with an oxide layer of 50% Lu and 50% V", "family": "dipole layers between amorphous silica and largely crystalline hafnia", "design": {"dopant": "V", "codopant": "Lu", "share": 50}, "added_cations_1e14_per_cm2": {"Lu": 3.63, "V": 3.63}, "method": "Learned potentials made this structure. NEP89 quenched the two films, and PET-MAD relaxed them, and then, with every mass set to 25 u, melted the middle of the stack at 5000 K, held it at 3200 K for 4.5 ps, cooled it to 1400 K in 9 ps and then to 100 K, and relaxed it. r²SCAN at 500 eV (PAW, Γ point, dipole correction) then relaxed it for up to 12 steps, towards 0.12 eV/Å. Atoms tagged 0 stayed where the potentials put them, and those tagged 2 moved as one body. The undoped stacks' and crystalline oxides' values were calculated beforehand in the DFT code, with the same PAW files. A threshold shift is the vacuum step of a blank, which is the same stack with a layer of HfO₂, less this stack's.", "check_against_measurements": "This method missed its check: for six elements, differences between mean shifts were 0.32 V off, where 0.25 was allowed and predicting no change gives 0.44. That supports a large change's direction, and not its size. The other quantities are unchecked. No measured shift was compared for Lu. No measured shift was compared for V.", "limits": "There is no silicon channel, gate metal or fixed charge, and the layer was put at the interface by hand. The potentials have no explicit long-range electrostatics. PET-MAD's energies favour large dipoles more than r²SCAN's do, so it probably exaggerates differences between layers. The slab's free faces can set its gap. The melt's height is fixed by an assumed volume for each oxide, which the added thickness mostly repeats.", "note": "This is one small glass. Its step scatters from glass to glass by 0.6 to 1.2 V, depending on the layer, so only the mean of many is a prediction. A state's shares are as the DFT code divides it among the atoms, and another division would give other shares.", "zero_of_the_shifts": "The blank only adds HfO₂ to HfO₂, which should shift nothing, yet its vacuum step lies 0.26 ± 0.05 V from that of the stack with no layer, for an unknown cause. So the zero of these shifts is unsure by about that much, and those from the blank were mostly more negative than the measured ones. This layer's mean shift is negative from the blank and positive from the stack with no layer, so the calculation doesn't show which way it moves a threshold.", "threshold_shift_of_all_cells_V": {"mean": -0.132, "standard_error": 0.076, "cells": 128, "mean_from_the_stack_with_no_layer": 0.132}, "r2SCAN": {"vacuum_step_hafnia_less_silica_eV": -0.381, "slab_gap_eV": 1.634, "highest_filled_state_shares": {"O": 0.95, "Si": 0.0, "Hf": 0.05, "V": 0.0, "Lu": 0.0}, "lowest_empty_state_shares": {"O": 0.25, "Si": 0.01, "Hf": 0.01, "V": 0.72, "Lu": 0.0}, "threshold_shift_V": -1.246, "largest_force_left_eV_per_angstrom": 0.298, "dopants": {"Lu": {"effective_coordination_number": 5.15, "oxygen_bond_angstrom": 2.206, "share_of_its_oxygens_on_Si": 0.47, "share_of_its_oxygens_on_Hf": 0.53}, "V": {"effective_coordination_number": 3.96, "oxygen_bond_angstrom": 1.752, "share_of_its_oxygens_on_Si": 0.18, "share_of_its_oxygens_on_Hf": 0.65}}, "Si_O_Si_bridges": 43, "oxygens_on_one_Si": 10, "O_O_bonds": 0}, "structure_from_the_learned_potentials": {"cell_angstrom": [10.5, 10.5, 30.0], "elements": "O O O Si O Si Si Si O O O O O O Si O Si Si O O O O O O Si O Si O O Si Si Si O Si O O O Si Si O O O O O O O O Si O O O Si O Si O O O O O O Si O Si O Si O Si O Si O Si O O O O O O O Hf O O O O O O Hf Hf Hf O Hf O Hf O O Hf O O O O O O O O O O Hf O O Hf O O O O Hf O Hf Hf O O O O Hf O Hf O O Hf O O O Hf Hf O O Hf Hf Hf Hf O Hf Hf O O Hf O O O O O V Lu O Lu Lu O O O O O O O V O V O O V Lu", "tags": "101000111111111001111000110001010101111100111011101011100000001001110000112112112122122211111222121211211222112211112222212112211111212222212221111111111111111111111111", "positions_angstrom": [[5.472, 8.198, 11.787], [4.009, 0.845, 5.999], [2.172, 7.169, 12.355], [4.506, 9.771, 6.114], [3.148, 3.468, 6.467], [2.521, 4.906, 7.063], [3.506, 5.03, 10.019], [8.41, 3.049, 9.298], [5.384, 0.132, 12.572], [0.324, 5.219, 12.643], [2.867, 0.312, 14.502], [0.548, 9.176, 12.208], [0.924, 1.465, 12.86], [6.626, 7.287, 14.11], [5.099, 1.768, 12.253], [4.399, 2.02, 8.359], [7.486, 9.611, 6.306], [5.357, 2.699, 9.47], [3.527, 1.955, 12.527], [3.171, 9.486, 11.444], [8.644, 7.964, 12.837], [7.993, 0.663, 6.164], [10.472, 0.589, 6.549], [8.596, 8.468, 5.891], [4.794, 9.594, 11.406], [6.946, 6.305, 11.452], [9.773, 7.464, 6.447], [3.448, 8.718, 5.403], [9.188, 4.302, 8.577], [2.31, 1.596, 13.585], [3.411, 1.947, 7.062], [7.573, 6.7, 12.949], [0.634, 7.739, 5.558], [1.863, 5.581, 12.362], [2.069, 1.305, 7.72], [2.864, 9.118, 16.62], [2.821, 5.059, 13.56], [9.453, 9.025, 11.901], [9.864, 5.002, 13.946], [6.791, 3.215, 8.957], [2.666, 6.396, 6.355], [0.243, 10.16, 8.944], [9.3, 8.522, 10.372], [4.504, 3.816, 10.244], [9.741, 3.391, 14.213], [9.349, 5.873, 6.374], [5.507, 9.883, 9.982], [1.859, 8.494, 11.514], [1.39, 8.058, 10.016], [8.902, 1.745, 8.443], [5.609, 1.74, 10.745], [9.834, 4.478, 7.088], [4.268, 6.243, 10.743], [3.073, 4.194, 14.882], [8.74, 2.859, 10.838], [1.863, 9.152, 7.243], [10.144, 7.732, 8.024], [6.03, 9.548, 5.533], [9.42, 3.087, 6.283], [0.948, 4.583, 7.237], [9.185, 1.55, 6.842], [3.348, 5.159, 8.42], [5.673, 6.99, 10.693], [7.209, 9.273, 7.868], [2.166, 7.961, 6.129], [6.005, 2.799, 13.114], [0.02, 8.597, 9.307], [4.699, 4.147, 15.115], [1.078, 0.036, 7.604], [4.611, 9.432, 7.712], [5.838, 8.989, 8.666], [5.655, 7.423, 9.055], [2.275, 4.19, 19.126], [5.2, 1.557, 15.346], [1.61, 4.18, 24.545], [3.067, 1.62, 20.37], [10.46, 5.785, 15.195], [4.049, 0.67, 24.594], [4.107, 0.696, 19.056], [3.094, 0.975, 17.282], [1.645, 2.433, 22.588], [7.585, 9.337, 15.981], [1.609, 0.68, 24.541], [6.862, 7.674, 24.545], [0.238, 0.754, 20.974], [5.486, 4.174, 23.071], [0.238, 4.176, 23.069], [8.155, 5.923, 24.169], [3.954, 6.376, 19.736], [1.314, 2.41, 20.305], [7.744, 3.088, 19.644], [3.723, 5.189, 18.02], [2.042, 6.614, 18.242], [4.052, 4.172, 24.595], [5.486, 0.672, 23.072], [9.299, 0.675, 24.597], [5.836, 0.742, 20.929], [1.647, 9.424, 22.587], [5.567, 3.97, 20.968], [9.302, 4.174, 24.595], [5.691, 4.847, 18.338], [0.697, 7.626, 20.886], [9.618, 2.427, 22.779], [2.095, 9.62, 19.145], [7.022, 8.435, 18.282], [8.153, 9.422, 24.17], [9.623, 9.428, 22.781], [4.37, 2.422, 22.782], [6.744, 9.377, 20.415], [5.07, 9.338, 15.07], [6.896, 5.925, 22.586], [9.621, 5.925, 22.776], [7.728, 5.91, 19.525], [9.125, 2.189, 15.794], [8.722, 8.652, 20.315], [1.308, 5.801, 20.198], [8.152, 2.424, 24.172], [4.371, 9.421, 22.779], [6.898, 9.419, 22.588], [6.861, 4.176, 24.542], [1.611, 7.673, 24.539], [3.418, 8.102, 18.476], [1.647, 5.921, 22.583], [8.825, 7.5, 18.633], [4.502, 6.99, 17.163], [4.372, 5.922, 22.779], [0.235, 0.678, 23.072], [7.481, 0.24, 19.102], [0.716, 1.59, 18.574], [0.421, 4.169, 20.934], [5.93, 5.846, 20.316], [0.257, 9.427, 20.196], [9.303, 7.673, 24.592], [7.148, 3.583, 15.998], [0.238, 7.674, 23.067], [5.49, 7.672, 23.072], [2.902, 5.922, 24.167], [2.901, 2.424, 24.17], [4.051, 7.672, 24.596], [1.158, 0.145, 17.392], [2.903, 9.421, 24.169], [6.895, 2.423, 22.589], [6.858, 0.673, 24.542], [7.727, 4.508, 17.9], [7.76, 1.265, 16.935], [9.487, 3.7, 17.199], [4.712, 9.317, 19.497], [10.231, 9.109, 18.216], [2.165, 4.898, 10.911], [3.903, 10.276, 15.824], [6.396, 7.483, 16.231], [2.584, 4.768, 16.318], [0.552, 5.183, 17.062], [7.179, 9.858, 13.939], [5.369, 10.461, 17.298], [5.405, 2.279, 18.979], [10.234, 5.998, 18.885], [7.983, 1.368, 14.28], [0.045, 0.849, 15.93], [8.064, 6.285, 17.006], [5.879, 7.667, 21.014], [7.086, 10.325, 17.465], [8.366, 5.403, 13.458], [5.95, 2.926, 14.905], [2.345, 2.78, 14.71], [8.661, 10.369, 12.272], [6.372, 2.474, 20.358], [9.387, 1.902, 12.549]]}, "structure_after_r2SCAN": {"cell_angstrom": [10.5, 10.5, 30.0], "elements": "O O O Si O Si Si Si O O O O O O Si O Si Si O O O O O O Si O Si O O Si Si Si O Si O O O Si Si O O O O O O O O Si O O O Si O Si O O O O O O Si O Si O Si O Si O Si O Si O O O O O O O Hf O O O O O O Hf Hf Hf O Hf O Hf O O Hf O O O O O O O O O O Hf O O Hf O O O O Hf O Hf Hf O O O O Hf O Hf O O Hf O O O Hf Hf O O Hf Hf Hf Hf O Hf Hf O O Hf O O O O O V Lu O Lu Lu O O O O O O O V O V O O V Lu", "tags": "101000111111111001111000110001010101111100111011101011100000001001110000112112112122122211111222121211211222112211112222212112211111212222212221111111111111111111111111", "positions_angstrom": [[5.505, 8.149, 11.765], [4.009, 0.845, 5.999], [2.042, 6.993, 12.361], [4.506, 9.771, 6.114], [3.148, 3.468, 6.467], [2.521, 4.906, 7.063], [3.495, 5.011, 10.017], [8.405, 3.044, 9.292], [5.246, 0.07, 12.515], [0.281, 4.939, 12.621], [2.678, 0.064, 14.31], [0.514, 9.064, 12.221], [0.772, 1.283, 12.697], [6.72, 7.226, 13.961], [4.943, 1.69, 12.154], [4.399, 2.02, 8.359], [7.486, 9.611, 6.306], [5.365, 2.702, 9.455], [3.349, 1.778, 12.327], [3.121, 9.292, 11.429], [8.909, 7.453, 12.629], [7.993, 0.663, 6.164], [10.472, 0.589, 6.549], [8.596, 8.468, 5.891], [4.726, 9.489, 11.375], [6.893, 6.17, 11.364], [9.773, 7.464, 6.447], [3.448, 8.718, 5.403], [9.188, 4.302, 8.577], [2.167, 1.386, 13.419], [3.411, 1.947, 7.062], [7.611, 6.489, 12.838], [0.634, 7.739, 5.558], [1.8, 5.394, 12.35], [2.069, 1.305, 7.72], [2.581, 8.806, 16.422], [2.809, 4.868, 13.508], [9.426, 8.819, 11.949], [9.733, 4.742, 13.859], [6.797, 3.211, 8.934], [2.666, 6.396, 6.355], [0.243, 10.16, 8.944], [9.23, 8.623, 10.342], [4.547, 3.84, 10.236], [9.63, 3.132, 14.17], [9.349, 5.873, 6.374], [5.456, 9.85, 9.98], [1.791, 8.336, 11.526], [1.305, 7.972, 10.016], [8.902, 1.745, 8.443], [5.577, 1.694, 10.69], [9.834, 4.478, 7.088], [4.203, 6.266, 10.725], [3.015, 3.929, 14.796], [8.694, 2.789, 10.833], [1.863, 9.152, 7.243], [10.144, 7.732, 8.024], [6.03, 9.548, 5.533], [9.42, 3.087, 6.283], [0.948, 4.583, 7.237], [9.185, 1.55, 6.842], [3.348, 5.159, 8.42], [5.651, 6.938, 10.665], [7.209, 9.273, 7.868], [2.166, 7.961, 6.129], [5.772, 2.748, 13.034], [-0.024, 8.606, 9.315], [4.609, 3.809, 15.12], [1.078, 0.036, 7.604], [4.611, 9.432, 7.712], [5.838, 8.989, 8.666], [5.655, 7.423, 9.055], [1.921, 3.872, 18.993], [5.067, 1.215, 15.137], [1.134, 3.828, 24.361], [2.662, 1.28, 20.198], [10.247, 5.556, 15.122], [3.572, 0.319, 24.411], [3.75, 0.347, 18.934], [2.79, 0.656, 17.102], [1.169, 2.082, 22.404], [7.335, 9.094, 15.916], [1.132, 0.328, 24.357], [6.385, 7.323, 24.362], [-0.176, 0.424, 20.797], [5.01, 3.823, 22.888], [-0.238, 3.825, 22.885], [7.678, 5.572, 23.985], [3.73, 6.044, 19.55], [0.916, 2.074, 20.123], [7.357, 2.796, 19.546], [3.526, 4.815, 17.938], [1.737, 6.282, 18.141], [3.575, 3.821, 24.412], [5.01, 0.321, 22.889], [8.823, 0.324, 24.413], [5.373, 0.402, 20.736], [1.171, 9.073, 22.403], [5.134, 3.643, 20.793], [8.826, 3.823, 24.411], [5.5, 4.536, 18.228], [0.255, 7.268, 20.706], [9.142, 2.076, 22.595], [1.809, 9.288, 18.967], [6.701, 8.178, 18.136], [7.676, 9.071, 23.987], [9.146, 9.076, 22.598], [3.893, 2.071, 22.598], [6.381, 9.04, 20.255], [4.816, 9.011, 14.976], [6.42, 5.574, 22.402], [9.144, 5.574, 22.592], [7.475, 5.685, 19.441], [8.912, 1.975, 15.762], [8.393, 8.402, 20.123], [0.885, 5.443, 20.047], [7.675, 2.073, 23.988], [3.895, 9.07, 22.595], [6.421, 9.068, 22.404], [6.385, 3.825, 24.358], [1.134, 7.322, 24.355], [3.128, 7.731, 18.288], [1.171, 5.57, 22.399], [8.531, 7.251, 18.461], [4.222, 6.628, 16.994], [3.895, 5.571, 22.595], [-0.241, 0.327, 22.888], [7.106, -0.003, 19.023], [0.37, 1.198, 18.394], [-0.028, 3.819, 20.739], [5.686, 5.517, 20.211], [-0.009, 9.112, 20.03], [8.826, 7.322, 24.408], [6.994, 3.309, 15.991], [-0.238, 7.322, 22.883], [5.013, 7.321, 22.888], [2.426, 5.57, 23.984], [2.425, 2.073, 23.986], [3.575, 7.32, 24.412], [0.844, -0.207, 17.188], [2.426, 9.07, 23.986], [6.418, 2.072, 22.405], [6.382, 0.322, 24.358], [7.55, 4.274, 17.841], [7.566, 0.966, 16.848], [9.313, 3.421, 17.14], [4.397, 8.968, 19.288], [9.955, 8.79, 18.028], [2.144, 4.796, 10.867], [3.627, 9.991, 15.692], [6.114, 7.249, 16.07], [2.417, 4.474, 16.203], [0.396, 4.894, 16.936], [6.861, 9.755, 13.965], [5.074, 10.225, 17.153], [4.992, 1.999, 18.821], [9.869, 5.659, 18.664], [7.625, 1.349, 14.212], [-0.228, 0.565, 15.723], [7.737, 6.041, 16.873], [5.504, 7.343, 20.852], [6.79, 10.074, 17.382], [8.223, 5.086, 13.349], [5.902, 2.576, 14.815], [2.23, 2.552, 14.55], [8.539, 10.045, 12.515], [5.968, 2.15, 20.2], [9.227, 1.69, 12.51]]}, "run_times": ["melt and quench of 2 cells with the learned potential PET-MAD, 64 runs (168 atoms): 2,407 to 5,410 s each on 4 vCPUs (AMD EPYC, Intel Xeon).", "r²SCAN relaxation, 128 runs (168 atoms): 108 to 1,601 s each on 16 vCPUs (AMD EPYC, Intel Xeon).", "HSE06 single point, 4 runs (168 atoms): 664 to 1,218 s each on 16 vCPUs (AMD EPYC, Intel Xeon)."]}